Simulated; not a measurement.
{"formula": "Ta2RhAu", "space_group": "Pmmm", "property": "relaxed structure and formation energy", "method": {"name": "r²SCAN", "program": "our DFT code", "known_error": "On alloys and other crystals with few anions or none in our tests, it missed measured formation enthalpies by 0.05 eV per atom and volumes by 1.5% on average. Its competing phases and elements may have used any of our builds. Put on one zero, their energies agreed within 0.13 meV per atom in nine of ten, but about one magnetic run in fifty ended in another state."}, "notes": ["A learned potential took the relaxation's first steps, and DFT finished it. No distortion of lower symmetry was looked for, except any that an order of spins or orbitals brings, so the crystal may be unstable against one.", "The values with spin–orbit coupling rest on a further run, with no atom moved. All the others leave it out. In our tests on six compounds, our DFT code and VASP differed by 0.01 eV per atom on average in the coupling's effect on the formation energy.", "The hull is built from a list of measured and predicted phases of these elements, in the same method. Most of those were relaxed by a learned potential and then loosely by DFT, which in a few left the potential's cell as it was.", "In our tests the cohesive energies of 22 transition metals missed by 0.4 eV per atom on average, and a compound carries its elements' errors in proportion.", "The states at the Fermi level are averaged over about 0.1 eV.", "The formation energy is relative to bcc Ta, fcc Rh and fcc Au.", "Our list of phases has no other structure of this formula, so none was compared."], "structure": {"cell": {"a": 2.865, "b": 4.064, "c": 5.614}, "sites": [["Ta", "2q", 0, 0, 0.2406], ["Rh", "1f", 0.5, 0.5, 0], ["Au", "1h", 0.5, 0.5, 0.5]], "relaxed_in": "r²SCAN", "before_relaxation": {"source": "a calculated one from the Alexandria database", "space_group": "Pmmm", "cell": {"a": 2.887, "b": 4.088, "c": 5.666}, "sites": [["Ta", "2q", 0, 0, 0.2406], ["Rh", "1f", 0.5, 0.5, 0], ["Au", "1h", 0.5, 0.5, 0.5]]}}, "values": {"formation_energy_eV_per_atom": -0.287, "energy_above_hull_meV_per_atom": 60, "cohesive_energy_eV_per_atom": 6.48, "band_gap_eV": 0.0, "states_at_fermi_level_per_eV_per_atom": 0.63, "unenhanced_sommerfeld_coefficient_mJ_per_K2_per_mol_of_atoms": 1.47, "density_g_per_cm3": 16.81, "volume_Å3_per_atom": 16.34, "magnetic_order": "none", "formation_energy_with_spin_orbit_eV_per_atom": -0.31, "band_gap_with_spin_orbit_eV": 0.0, "states_at_fermi_level_with_spin_orbit_per_eV_per_atom": 0.62, "dimensions_of_bonding": 3, "is_polar": false, "nearest_neighbours_Å": {"Ta–Ta": 2.7, "Rh–Au": 2.81}, "neighbours": {"Ta": "4 Ta (1 at 2.70, 2 at 2.87 and 1 at 2.91 Å), 4 Rh at 2.83 Å and 4 Au at 2.88 Å [cuboctahedron]", "Rh": "2 Au at 2.81 Å, 8 Ta at 2.83 Å and 2 Rh at 2.87 Å [cuboctahedron]", "Au": "2 Rh at 2.81 Å, 2 Au at 2.87 Å and 8 Ta at 2.88 Å [cuboctahedron]"}, "lowest_mixture_of_other_formulas": [{"formula": "TaRhAu", "space_group": "I4mm", "share_of_atoms": 0.536, "formation_energy_eV_per_atom": -0.395, "structure_is_from": "Alexandria"}, {"formula": "Ta3Rh", "space_group": "Pm-3n", "share_of_atoms": 0.286, "formation_energy_eV_per_atom": -0.364, "structure_is_by_analogy": true}, {"formula": "Ta3Au2", "space_group": "I4/mmm", "share_of_atoms": 0.179, "formation_energy_eV_per_atom": -0.172, "structure_is_by_analogy": true}], "energy_above_that_mixture_meV_per_atom": 60}, "notes_on_the_results": {"notes": ["No lower state came from starting with parallel or opposed spins."]}, "run_times": {"relaxation_and_ground_state": ["The learned potential PET-MAD, first guess at the structure, which DFT may not use (4 atoms): 14 s on 4 vCPUs (Intel Xeon).", "Our DFT code, r²SCAN single point, 13 runs: from 8 s (4 atoms, 576 k-points, light settings) to 26 s (8 atoms, 240 k-points, spin-polarised, light settings) on 4 vCPUs (Intel Xeon), summing to 3.1 min.", "Our DFT code, r²SCAN relaxation (4 atoms, 560 k-points, 5 steps): 15 s on 4 vCPUs (Intel Xeon).", "Our DFT code, r²SCAN relaxation (4 atoms, 3,240 k-points, 5 steps): 17 s on 16 vCPUs (AMD EPYC).", "Our DFT code, r²SCAN single point with band energies (4 atoms, 630 k-points, bands at 507 k-points): 17 s on 4 vCPUs (Intel Xeon).", "Our DFT code, r²SCAN single point with density of states (4 atoms, 2,000 k-points): 31 s on 4 vCPUs (Intel Xeon).", "Our DFT code, r²SCAN+SOC single point with density of states (4 atoms, 2,000 k-points): 18 s on 16 vCPUs (Intel Xeon).", "Together these used 27 vCPU-minutes."]}}